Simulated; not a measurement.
{"material": "amorphous AlNbO₄ on monolayer WS₂", "family": "amorphous insulators on monolayer channels", "design": {"channel": "WS2", "host": "Al", "guest": "Nb", "share": 0.5, "nitrogen": 0}, "what": "one periodic stack of amorphous AlNbO₄ and monolayer WS₂, with two interfaces", "formula": "Al20Nb20W12H8O84S24", "method": "A stack is periodic, with one perfect trigonal prismatic sheet of 12 formula units between the two faces of a film of the insulator. The film was melted and quenched alone by the learned potential PET-MAD, with every mass set to 25 u, and four hydrogens on each face, which extra anions balance (two H₂O in an oxide). Restraints kept it within 21 Å, the anions apart, and each hydrogen on an anion near its face. That potential, with D3's dispersion, laid the sheet on the film and set the stack's height. Then r²SCAN+rVV10 relaxed its atoms for up to about eight steps at Γ, and r²SCAN at one other k-point lined up the sheet and the film's middle by the potentials at their atoms. The insulator's edges are medians over 6 cells of the glass alone, which PET-MAD quenched and r²SCAN relaxed. They are from PBE0 with 1/ε∞ of exact exchange, in one snapshot of PET-MAD's zero-point and 300 K vibrations. The sheet is cut from the 2H crystal, as r²SCAN+rVV10 relaxes that. Its edges are the free sheet's in HSE06, each moved as spin–orbit coupling moves r²SCAN's. The code is our DFT code, but for the crystal, the spin–orbit shifts and the glass's ε∞, which are VASP's.", "check_against_measurements": {"summary": "This method failed its check, against 20 barriers for holes by photoemission on MoS₂ and WS₂ of one or more layers. A change of insulator was 1.31 eV off (root mean square), where 0.5 was allowed and predicting no change gives 1.28. The values were 1.0 eV off, and the worst, one each of TiO₂ and ZnO, 2.5 eV. Three changes of channel on silica were 0.95 eV off, against 0.57. Six conduction edges by internal photoemission were from 0.4 eV too low to 1.4 eV too high. These figures are from before hydrogen was tethered to the anions in the melt. The channel's gap, which the barrier for electrons subtracts, is unchecked, as are the density, the permittivity and the bonds.", "properties": {}}, "caveats": ["The barriers rest on the dipoles of the film's faces, which the potential and the assumed amount of hydrogen set, and the standard errors leave that out. The potential feels no long-range field, and nothing keeps a film unpolarised. So a stack's barriers are for the film's middle, between faces whose own can differ by 2 eV. An insulator that is grown on a sheet may meet it quite differently, and its screening of the sheet's gap isn't included.", "A stack has a gap if r²SCAN gives it over 0.3 eV at its one k-point. The others are averaged in, and the mean is unsound if they are the majority.", "By our own rule, a cell is partly crystallised if its cations' strongest Bragg peak is over half a perfect crystal's. Glassy ones have 0.15 to 0.4 of it, and some lie between.", "The hybrid's gaps of these glasses can miss those of real films by about 2 eV either way. Silica's is 9.9 eV against a measured 8.9 (Afanas'ev and Stesmans, 2000).", "The quick quench leaves defects in some films, such as molecules of water, or silicon with under four anions."], "against_photoemission": "This very pair wasn't compared. In the check's Al₂O₃ on monolayer WS₂, the barrier for holes is 0.32 eV above one group's measured value. This design may miss by another amount.", "this_stack": {"electron_barrier_ev": 0.563, "hole_barrier_ev": 3.216, "r2scan_gap_at_one_k_point_ev": 1.767}, "mean_of_all_stacks": {"electron_barrier_ev": 0.404, "hole_barrier_ev": 3.374, "percent_with_a_gap": 100.0}, "partly_crystallised": false, "strongest_bragg_peak_of_the_cations": 0.201, "closest_pair_across_without_hydrogen": {"atoms": "S–O", "angstrom": 2.95}, "hydrogens_on_no_anion": 0, "oxygens_with_two_or_more_hydrogens": 2, "quench_ps": 14.1, "structure_from_learned_potential": {"lattice_angstrom": [[10.97, 0.0, 0.0], [-5.485, 9.5, 0.0], [0.0, 0.0, 26.342]], "sites_fractional": [["W", 0.1643, 0.6534, 0.051], ["S", 0.8306, 0.3202, 0.9919], ["S", 0.8311, 0.3204, 0.1104], ["W", 0.3317, 0.9867, 0.0511], ["S", 0.9964, 0.6531, 0.9917], ["S", 0.9974, 0.6537, 0.1103], ["W", 0.1632, 0.1531, 0.0512], ["S", 0.8306, 0.8191, 0.9916], ["S", 0.8311, 0.82, 0.1103], ["W", 0.3312, 0.4879, 0.0508], ["S", 0.9976, 0.1535, 0.9916], ["S", 0.9959, 0.1531, 0.1098], ["W", 0.4977, 0.8198, 0.0512], ["S", 0.1642, 0.4866, 0.9915], ["S", 0.1643, 0.4866, 0.1102], ["W", 0.499, 0.3196, 0.0508], ["S", 0.1643, 0.9873, 0.9919], ["S", 0.1642, 0.9867, 0.1099], ["W", 0.6645, 0.6531, 0.051], ["S", 0.33, 0.3192, 0.9924], ["S", 0.3341, 0.3217, 0.1086], ["W", 0.8304, 0.9861, 0.0509], ["S", 0.4985, 0.6529, 0.9915], ["S", 0.4979, 0.6531, 0.1104], ["W", 0.6639, 0.1529, 0.0512], ["S", 0.3313, 0.8199, 0.9918], ["S", 0.3308, 0.8199, 0.1104], ["W", 0.8306, 0.4866, 0.0512], ["S", 0.4979, 0.1536, 0.9915], ["S", 0.4978, 0.1538, 0.1105], ["W", 0.9971, 0.8197, 0.0509], ["S", 0.6639, 0.4858, 0.9923], ["S", 0.6644, 0.4869, 0.1106], ["W", 0.9974, 0.3201, 0.051], ["S", 0.664, 0.9863, 0.9918], ["S", 0.6645, 0.9868, 0.1105], ["O", 0.7217, 0.9752, 0.5527], ["O", 0.2085, 0.2396, 0.2988], ["O", 0.7938, 0.3976, 0.6867], ["O", 0.4939, 0.1094, 0.5516], ["Nb", 0.0072, 0.3143, 0.7801], ["O", 0.2835, 0.6082, 0.6538], ["O", 0.4931, 0.8903, 0.715], ["O", 0.3798, 0.2693, 0.5359], ["Al", 0.8765, 0.9909, 0.5805], ["Al", 0.2964, 0.4979, 0.7024], ["Nb", 0.8293, 0.3821, 0.5139], ["O", 0.6401, 0.1974, 0.7502], ["Al", 0.677, 0.6964, 0.606], ["Nb", 0.0498, 0.46, 0.3837], ["O", 0.5263, 0.5668, 0.5752], ["O", 0.3523, 0.5251, 0.2461], ["O", 0.7026, 0.7248, 0.3407], ["O", 0.6171, 0.2179, 0.4094], ["O", 0.116, 0.0884, 0.4279], ["O", 0.6373, 0.8003, 0.6411], ["O", 0.9857, 0.2916, 0.2564], ["O", 0.1643, 0.8219, 0.7418], ["O", 0.9948, 0.1567, 0.8122], ["O", 0.6322, 0.4823, 0.7241], ["O", 0.6272, 0.5584, 0.2559], ["Nb", 0.4111, 0.5971, 0.5318], ["Nb", 0.1198, 0.5492, 0.6012], ["O", 0.7506, 0.5955, 0.6293], ["O", 0.5309, 0.7602, 0.5042], ["O", 0.5928, 0.3794, 0.3392], ["O", 0.1773, 0.4509, 0.7526], ["Nb", 0.699, 0.9777, 0.473], ["Nb", 0.7378, 0.4026, 0.7684], ["O", 0.6897, 0.1186, 0.3274], ["O", 0.6388, 0.3953, 0.8231], ["O", 0.7271, 0.3721, 0.5732], ["Al", 0.3419, 0.2242, 0.6688], ["O", 0.2261, 0.1092, 0.6208], ["Al", 0.9358, 0.6316, 0.4347], ["O", 0.4362, 0.8812, 0.3511], ["Nb", 0.7235, 0.7267, 0.4083], ["Nb", 0.5516, 0.0097, 0.7686], ["O", 0.4537, 0.2746, 0.2514], ["O", 0.854, 0.8168, 0.58], ["Al", 0.2851, 0.1252, 0.4084], ["Nb", 0.5951, 0.032, 0.5846], ["Al", 0.0974, 0.2628, 0.638], ["O", 0.5514, 0.8092, 0.2701], ["Al", 0.5416, 0.2946, 0.5603], ["O", 0.8009, 0.8715, 0.4718], ["O", 0.6929, 0.9792, 0.7995], ["O", 0.4735, 0.6254, 0.7121], ["O", 0.991, 0.4172, 0.5505], ["O", 0.9047, 0.2205, 0.7231], ["Al", 0.4519, 0.8209, 0.4102], ["O", 0.1451, 0.3614, 0.4073], ["O", 0.4576, 0.8753, 0.6139], ["O", 0.5631, 0.5614, 0.4311], ["Al", 0.6272, 0.4002, 0.2725], ["O", 0.2534, 0.3286, 0.6776], ["O", 0.1778, 0.2784, 0.2005], ["O", 0.7235, 0.6131, 0.8985], ["Nb", 0.3059, 0.118, 0.2789], ["O", 0.4445, 0.3909, 0.8977], ["O", 0.8822, 0.3723, 0.8017], ["O", 0.5126, 0.9552, 0.4576], ["O", 0.5064, 0.3117, 0.6327], ["O", 0.1574, 0.4961, 0.3223], ["O", 0.7102, 0.1609, 0.503], ["Nb", 0.3402, 0.4745, 0.413], ["O", 0.3317, 0.6419, 0.4182], ["Nb", 0.5222, 0.6258, 0.2857], ["O", 0.9026, 0.5723, 0.4969], ["O", 0.4208, 0.5292, 0.3435], ["O", 0.2628, 0.6292, 0.5532], ["O", 0.7696, 0.5512, 0.4057], ["O", 0.756, 0.3675, 0.2559], ["O", 0.0564, 0.956, 0.781], ["O", 0.9749, 0.8172, 0.6731], ["Nb", 0.5352, 0.9672, 0.2929], ["O", 0.8901, 0.342, 0.3427], ["Al", 0.584, 0.5045, 0.8591], ["O", 0.9565, 0.0975, 0.6312], ["O", 0.618, 0.8295, 0.4114], ["O", 0.698, 0.0925, 0.2387], ["Nb", 0.5907, 0.3796, 0.4082], ["O", 0.1218, 0.4394, 0.854], ["Al", 0.607, 0.6242, 0.7509], ["O", 0.8889, 0.5989, 0.7669], ["Nb", 0.9797, 0.7814, 0.7405], ["O", 0.6095, 0.3314, 0.4884], ["O", 0.3317, 0.4516, 0.4852], ["O", 0.3863, 0.3139, 0.4072], ["Al", 0.4752, 0.7657, 0.6663], ["O", 0.4008, 0.0062, 0.2647], ["O", 0.3306, 0.1379, 0.7237], ["O", 0.8481, 0.8927, 0.8649], ["Al", 0.8472, 0.2773, 0.6705], ["O", 0.1375, 0.9637, 0.5225], ["O", 0.7091, 0.1459, 0.6347], ["Al", 0.9271, 0.7284, 0.6163], ["O", 0.9934, 0.0795, 0.5269], ["Nb", 0.1739, 0.3745, 0.2738], ["O", 0.0416, 0.6616, 0.6063], ["O", 0.8045, 0.0958, 0.4216], ["O", 0.5444, 0.5845, 0.811], ["O", 0.7857, 0.7873, 0.757], ["O", 0.1528, 0.0238, 0.2307], ["O", 0.1853, 0.3187, 0.5789], ["Al", 0.6678, 0.4359, 0.6618], ["O", 0.0253, 0.3783, 0.6459], ["Al", 0.7696, 0.2163, 0.3887], ["O", 0.2823, 0.0693, 0.3461], ["Nb", 0.0133, 0.957, 0.475], ["O", 0.0724, 0.6335, 0.4009], ["O", 0.8925, 0.3676, 0.4362], ["Al", 0.8135, 0.2563, 0.2765], ["O", 0.94, 0.794, 0.4274], ["Al", 0.2528, 0.9981, 0.7636], ["Al", 0.5285, 0.1304, 0.4751], ["Nb", 0.2027, 0.1626, 0.5578], ["O", 0.3615, 0.0775, 0.453], ["Nb", 0.8605, 0.9536, 0.8045], ["O", 0.3909, 0.9929, 0.7996], ["H", 0.2713, 0.3156, 0.1859], ["H", 0.6994, 0.0805, 0.2025], ["H", 0.1571, 0.9741, 0.201], ["H", 0.1423, 0.1776, 0.2057], ["H", 0.7772, 0.7107, 0.8886], ["H", 0.2233, 0.4876, 0.8507], ["H", 0.3759, 0.2992, 0.8862], ["H", 0.0973, 0.5113, 0.8606]]}, "structure_after_r2scan": {"lattice_angstrom": [[10.97, 0.0, 0.0], [-5.485, 9.5, 0.0], [0.0, 0.0, 26.342]], "sites_fractional": [["W", 0.1686, 0.607, 0.0485], ["S", 0.8353, 0.273, 0.9894], ["S", 0.8357, 0.273, 0.1087], ["W", 0.336, 0.9398, 0.0491], ["S", 0.0011, 0.6063, 0.9892], ["S", 0.002, 0.6061, 0.1085], ["W", 0.1681, 0.1059, 0.0494], ["S", 0.8349, 0.7725, 0.9897], ["S", 0.8349, 0.7725, 0.1089], ["W", 0.3355, 0.4404, 0.049], ["S", 0.0021, 0.1059, 0.9894], ["S", 0.001, 0.1059, 0.1086], ["W", 0.5018, 0.7724, 0.0492], ["S", 0.1691, 0.4399, 0.9891], ["S", 0.1682, 0.4418, 0.1078], ["W", 0.5036, 0.2729, 0.0492], ["S", 0.1685, 0.9396, 0.9898], ["S", 0.1686, 0.9389, 0.1087], ["W", 0.6684, 0.6059, 0.0491], ["S", 0.3355, 0.2723, 0.99], ["S", 0.3374, 0.2733, 0.108], ["W", 0.8354, 0.9392, 0.0492], ["S", 0.5019, 0.6061, 0.9896], ["S", 0.5019, 0.6061, 0.1089], ["W", 0.6689, 0.1061, 0.0491], ["S", 0.3362, 0.7737, 0.9893], ["S", 0.335, 0.7726, 0.1086], ["W", 0.835, 0.4395, 0.0491], ["S", 0.5026, 0.1063, 0.9894], ["S", 0.5028, 0.106, 0.1089], ["W", 0.0013, 0.7725, 0.0492], ["S", 0.6685, 0.4396, 0.9895], ["S", 0.6692, 0.4397, 0.109], ["W", 0.0022, 0.2731, 0.0489], ["S", 0.6688, 0.9391, 0.9895], ["S", 0.6686, 0.9393, 0.1087], ["O", 0.7225, 0.992, 0.5531], ["O", 0.2058, 0.2516, 0.2992], ["O", 0.7934, 0.4118, 0.6892], ["O", 0.4896, 0.1273, 0.5522], ["Nb", 0.0112, 0.3322, 0.7835], ["O", 0.2833, 0.6246, 0.6531], ["O", 0.4976, 0.9099, 0.713], ["O", 0.376, 0.2856, 0.5362], ["Al", 0.873, 0.0015, 0.5822], ["Al", 0.2976, 0.5174, 0.7032], ["Nb", 0.8307, 0.3977, 0.5141], ["O", 0.6423, 0.2129, 0.7522], ["Al", 0.6786, 0.7047, 0.6041], ["Nb", 0.0542, 0.4776, 0.3827], ["O", 0.5312, 0.57, 0.5734], ["O", 0.3535, 0.5386, 0.2468], ["O", 0.7019, 0.7391, 0.3431], ["O", 0.614, 0.2295, 0.4112], ["O", 0.1126, 0.1008, 0.4299], ["O", 0.6369, 0.811, 0.6367], ["O", 0.9851, 0.3037, 0.2576], ["O", 0.1643, 0.8359, 0.7417], ["O", 0.9914, 0.167, 0.8128], ["O", 0.6313, 0.4985, 0.7237], ["O", 0.6294, 0.574, 0.258], ["Nb", 0.4112, 0.6062, 0.5339], ["Nb", 0.1203, 0.5605, 0.6017], ["O", 0.7551, 0.6089, 0.6292], ["O", 0.5303, 0.7689, 0.5061], ["O", 0.594, 0.3946, 0.3418], ["O", 0.173, 0.4708, 0.7515], ["Nb", 0.6968, 0.9908, 0.474], ["Nb", 0.7364, 0.4187, 0.7708], ["O", 0.6905, 0.1331, 0.3296], ["O", 0.6258, 0.4087, 0.8224], ["O", 0.7243, 0.3838, 0.5729], ["Al", 0.3441, 0.2426, 0.6705], ["O", 0.2277, 0.1292, 0.6223], ["Al", 0.9338, 0.6434, 0.4362], ["O", 0.4385, 0.8986, 0.3525], ["Nb", 0.7233, 0.74, 0.4102], ["Nb", 0.5506, 0.023, 0.7686], ["O", 0.454, 0.2893, 0.2542], ["O", 0.8554, 0.8292, 0.5788], ["Al", 0.281, 0.1381, 0.409], ["Nb", 0.5998, 0.0572, 0.5841], ["Al", 0.0976, 0.2773, 0.6403], ["O", 0.5543, 0.8249, 0.2715], ["Al", 0.539, 0.3133, 0.5608], ["O", 0.8, 0.8854, 0.4726], ["O", 0.6878, 0.9904, 0.8005], ["O", 0.4764, 0.6449, 0.7091], ["O", 0.9883, 0.4269, 0.5507], ["O", 0.9092, 0.2365, 0.7257], ["Al", 0.4488, 0.8343, 0.4115], ["O", 0.1424, 0.3748, 0.4082], ["O", 0.4649, 0.8969, 0.6123], ["O", 0.5582, 0.5743, 0.4317], ["Al", 0.6273, 0.4148, 0.275], ["O", 0.2555, 0.3469, 0.679], ["O", 0.184, 0.2934, 0.1997], ["O", 0.6692, 0.6032, 0.9004], ["Nb", 0.3061, 0.1289, 0.2791], ["O", 0.3756, 0.393, 0.8754], ["O", 0.8853, 0.3911, 0.803], ["O", 0.5091, 0.9666, 0.4598], ["O", 0.5076, 0.3281, 0.6337], ["O", 0.1585, 0.5098, 0.3224], ["O", 0.7023, 0.171, 0.5052], ["Nb", 0.3393, 0.489, 0.4129], ["O", 0.3269, 0.6547, 0.4172], ["Nb", 0.5215, 0.6397, 0.2861], ["O", 0.9026, 0.5889, 0.4992], ["O", 0.4214, 0.5424, 0.344], ["O", 0.2615, 0.6399, 0.5533], ["O", 0.766, 0.5666, 0.4088], ["O", 0.7576, 0.3834, 0.2593], ["O", 0.059, 0.9699, 0.7808], ["O", 0.979, 0.832, 0.6724], ["Nb", 0.5377, 0.9824, 0.2941], ["O", 0.8923, 0.3543, 0.3443], ["Al", 0.548, 0.5064, 0.8537], ["O", 0.9601, 0.1106, 0.6316], ["O", 0.6142, 0.8419, 0.4139], ["O", 0.6992, 0.1087, 0.2405], ["Nb", 0.587, 0.3927, 0.411], ["O", 0.1422, 0.4243, 0.8564], ["Al", 0.6106, 0.6444, 0.7479], ["O", 0.8845, 0.615, 0.7687], ["Nb", 0.9802, 0.7963, 0.7404], ["O", 0.6061, 0.3475, 0.4887], ["O", 0.3282, 0.4671, 0.4855], ["O", 0.3824, 0.3266, 0.4082], ["Al", 0.4796, 0.7849, 0.6644], ["O", 0.4023, 0.0204, 0.2659], ["O", 0.3316, 0.1523, 0.7245], ["O", 0.8418, 0.8942, 0.8624], ["Al", 0.8479, 0.292, 0.6741], ["O", 0.1376, 0.9796, 0.5253], ["O", 0.7133, 0.1628, 0.636], ["Al", 0.9306, 0.7428, 0.6159], ["O", 0.9912, 0.0936, 0.5283], ["Nb", 0.1734, 0.3848, 0.2728], ["O", 0.043, 0.6734, 0.6059], ["O", 0.8045, 0.1119, 0.424], ["O", 0.5425, 0.6101, 0.8067], ["O", 0.788, 0.8063, 0.7536], ["O", 0.1576, 0.0392, 0.2294], ["O", 0.1842, 0.3371, 0.5807], ["Al", 0.67, 0.4507, 0.6628], ["O", 0.0237, 0.3915, 0.647], ["Al", 0.7698, 0.2333, 0.391], ["O", 0.2798, 0.0831, 0.3466], ["Nb", 0.0122, 0.9698, 0.4775], ["O", 0.0698, 0.6474, 0.4016], ["O", 0.888, 0.3836, 0.4379], ["Al", 0.8138, 0.2701, 0.2783], ["O", 0.9404, 0.8075, 0.4297], ["Al", 0.2513, 0.0116, 0.7645], ["Al", 0.5245, 0.1432, 0.4764], ["Nb", 0.2001, 0.1787, 0.5594], ["O", 0.3584, 0.0903, 0.4532], ["Nb", 0.8563, 0.9661, 0.8039], ["O", 0.3897, 0.0045, 0.7997], ["H", 0.2782, 0.3316, 0.1857], ["H", 0.6999, 0.1027, 0.2041], ["H", 0.1587, 0.9843, 0.2007], ["H", 0.1475, 0.1916, 0.2029], ["H", 0.7315, 0.6998, 0.8904], ["H", 0.2199, 0.4055, 0.8638], ["H", 0.3428, 0.2951, 0.8808], ["H", 0.1815, 0.524, 0.8618]]}, "definitions": "The barrier for holes is the channel's valence edge less the insulator's, and that for electrons is the insulator's conduction edge less the channel's. By our own rule, the glass's valence edge passes over one filled level for every 20 anions, which in oxides usually puts it 0.2 to 0.7 eV under the highest, and with nitrogen can put it further. Its conduction edge passes over up to as many empty levels that are spread over fewer than ten atoms.", "run_times": ["r²SCAN and HSE06 on the channel in our DFT code, 2 runs (3 to 12 atoms): 22 to 28 s each on 16 vCPUs (AMD EPYC, Intel Xeon).", "melt, quench and vibrations of the glass with PET-MAD, 6 runs (108 atoms): 1,263 to 2,820 s each on 4 vCPUs (AMD EPYC, Intel Xeon).", "r²SCAN relaxation of the glass in our DFT code, 6 runs (108 atoms): 169 to 514 s each on 16 vCPUs (AMD EPYC, Intel Xeon).", "levels of the glass in our DFT code, once with HSE06 and twice with dielectric-dependent PBE0, 6 runs (108 atoms): 266 to 486 s each on 16 vCPUs (AMD EPYC, Intel Xeon).", "melt and quench of the film with PET-MAD, 16 runs (132 atoms): 2,175 to 5,385 s each on 4 vCPUs (AMD EPYC).", "relaxation of the sheet on the film with PET-MAD and D3, 16 runs (168 atoms): 297 to 723 s each on 4 vCPUs (AMD EPYC, Intel Xeon).", "r²SCAN+rVV10 relaxation of the stack in our DFT code, 16 runs (168 atoms): 68 to 136 s each on 16 vCPUs (AMD EPYC, Intel Xeon)."]}